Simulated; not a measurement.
{"property": "core-level binding energies and their shifts (XPS)", "surface": "amorphous InGaZnO₄ with 6.9 OH per nm²", "species": "What this step leaves on the surface.", "step": "Co-reactant's ligand exchange, on amorphous InGaZnO₄ with 6.9 OH per nm²: first Zr(NMe₂)₄ binds at O–H and loses NMe₂ as HNMe₂; and in this step H₂O replaces the grafted group's NMe₂ with OH, releasing HNMe₂", "equation": "O–Zr(NMe₂)₃* + H₂O → O–Zr(NMe₂)₂(OH)* + HNMe₂", "notation": "A star marks what is bound to the surface. The atoms before a grafted atom count the surface's hydrogens that its ligands have taken, and it may be bonded to more. NMe₂ is dimethylamido.", "molecules": ["Zr(NMe₂)₄, tetrakis(dimethylamido)zirconium (TDMAZ)", "H₂O, water", "HNMe₂, dimethylamine"], "structure_from": "r²SCAN+rVV10 in our DFT code relaxed it, after a search with a learned potential. In that functional the step's energy is -1.04 eV, where a negative one is downhill. That doesn't show that the step occurs, and the product may have lower forms.", "series": ["Core levels after a step on several surfaces: first Zr(NMe₂)₄ binds at X–H and loses NMe₂ as HNMe₂; and in this step H₂O replaces the grafted group's NMe₂ with OH, releasing HNMe₂, changing the surface", "Core levels after a step on amorphous InGaZnO₄ with 6.9 OH per nm²: first M(NMe₂)₄ binds at O–H and loses NMe₂ as HNMe₂; and in this step H₂O replaces the grafted group's NMe₂ with OH, releasing HNMe₂, changing the central atom M", "Core levels after a step on amorphous InGaZnO₄ with 6.9 OH per nm²: first ZrL₄ binds at O–H and loses L as HL; and in this step H₂O replaces the grafted group's L with OH, releasing HL, changing the ligand L", "Core levels after a step on amorphous InGaZnO₄ with 6.9 OH per nm²: first a precursor of Zr binds at O–H and loses NMe₂ as HNMe₂; and in this step H₂O replaces the grafted group's NMe₂ with OH, releasing HNMe₂, changing the rest of the precursor"], "slab": "The slab was cut from a glass that the learned potential PET-MAD-S 1.6 quenched from the melt, and that r²SCAN+rVV10 relaxed to zero stress. Its lower part is held, and carries three split water molecules. That potential placed the water, and annealed the slab, and r²SCAN+rVV10 then chose among several forms. Here its cell has 56 O, 12 Zn, 12 In, 12 Ga, 26 H, Zr, 4 C and 2 N in all, on 1.16 nm², which makes 0.86 of the added species per nm². This is one patch of 1.2 nm² of one glass, whose sites differ from each other and from other patches'. The clean face is metastable, as a rearranged form of a slab of 105 atoms lies about 0.4 eV lower in r²SCAN+rVV10.", "definition": "A binding energy is the energy that takes one electron out of that atom's core shell, with the other electrons relaxed and the nuclei held, as in the main line of an X-ray photoelectron spectrum (XPS). It counts from the clean face's vacuum level, with the substrate's own lines held where they are on the clean face, as spectra are aligned in practice. A measured spectrum counts from the sample's Fermi level, and so lies several eV lower, so it's the distances between the lines here, the substrate's included, that compare with one. A shift is this line less the other, so that a positive one is a higher binding energy. Its initial-state part is the change in the depth of the shell's Kohn–Sham level without a hole, and its final-state part is the rest, which is negative where the hole is better screened. Satellites, multiplets and vibrations are left out.", "method": "Plane-wave PAW DFT in VASP 6.6.1, in r²SCAN, HSE06 and PBEsol, all on that one structure, with a cutoff of 450 eV, real-space projectors, Gaussian smearing of 0.05 eV, the Γ point, and the Coulomb kernel cut off across the vacuum. The PAW files are O, Zn, In_d, Ga_d, H, Zr_sv, C and N_GW. Each energy is the difference of two self-consistent total energies, with and without the hole (ΔSCF). The hole is spherical and has no spin, and the rest of the core is frozen. The runs have no spin. The electron leaves the slab. Our own classical correction turns the thin slab, with a hole in every cell, into a thick solid with one hole. It treats the hole as a charge in a layered dielectric (after Komsa and Pasquarello, Phys. Rev. Lett. 110, 095505, 2013), whose permittivity is the slab's own answer to a field in r²SCAN. With a hole the bands' fillings are held, with few or no empty bands, so VASP's warnings of too few bands and of their order are expected. The energy is minimised until a step gains under 3 meV, or for at most 16 steps (twice, if those still gain over 30), in PBEsol from the ground state's orbitals, and then in each other functional from the last one's. That aims at the state which grows out of the ground state, though where the hole pulls an empty level down, electrons can drift into it. Charges are Bader's, from critic2, and count the hole's own. They're only a rough guide to a shift, since a hole makes its atom's basin swell, and the border between two atoms of one element moves easily. So a species' gain of Bader electrons overstates what the hole draws from the slab, most of all where its atom is bonded to the surface. A bond here is a distance within about 0.4 Å of the sum of two covalent radii.", "scale": "The calculation gives only differences, so each functional is made to match one measured line of each element, which no shift depends on: Zr 3d5/2 at 178.8 eV from the Fermi level in zirconium (as given by the X-Ray Data Booklet), with HSE06 made to match r²SCAN on ZrCl4 gas instead; N 1s at 405.52 eV in NH3 gas (as given by Jana and Herbert, 2023); O 1s at 539.9 eV in H2O gas (as given by Ozaki et al., 2016); C 1s at 290.84 eV in CH4 gas (as given by Wang and Chong, 2025); Ga 2p3/2 at 1116.4 eV from the Fermi level in gallium (as given by the X-Ray Data Booklet), with HSE06 made to match r²SCAN on GaMe3 gas instead; In 3d5/2 at 443.9 eV from the Fermi level in indium (as given by the X-Ray Data Booklet), with HSE06 made to match r²SCAN on InMe3 gas instead; Zn 2p3/2 at 1021.8 eV from the Fermi level in zinc (as given by the X-Ray Data Booklet), with HSE06 made to match r²SCAN on ZnMe2 gas instead. ", "known_errors": "Our lab check was on OH, water and small molecules on oxides, half of them on TiO₂. r²SCAN missed 14 measured shifts between two lines of one element in one sample by 0.30 eV on average, or 11% of their mean size (HSE06 by 0.31 eV and PBEsol by 0.29 eV), and by 1.1 at most, and had the right sign in 14 of the 14 of 0.2 eV or more. It missed 4 distances between lines of unlike elements by 0.34 eV on average, or 0.16% (HSE06 by 0.26 eV and PBEsol by 0.53 eV), and by 0.5 at most. That met our own marks. It had no case like this one, with such a species on this sort of substrate, so these values' errors may be larger. A transition metal's own line in a compound is less sure: r²SCAN missed 6 measured shifts of Ti, Cr, Fe and Co between gases by 0.45 eV on average, or 18% (HSE06 by 0.30 eV). The scale of Zr, Ga, In and Zn is set in a metallic crystal, and carries over to other materials less well. On such scales r²SCAN's binding energies of gases were off from measurements by -0.1 to +0.1 eV for Sn, -1.2 to -0.3 eV for Ti, -1.1 to -0.3 eV for Cr, +0.3 to +0.4 eV for Fe and +0.2 to +0.9 eV for Co (at most 0.3%), and no other element was tested. A distance between such a line and another element's has that error too, and shifts between like compounds should be surer. On the molecules by which we chose the PAW files, r²SCAN's shifts differed on average from those of all-electron PySCF, whose whole core relaxes, by 0.05 eV for Zr (2%; 4 molecules; 0.05 eV in the final-state part alone), 0.04 eV for N (1%; 8 molecules; 0.02 eV in the final-state part alone), 0.03 eV for O (2%; 8 molecules; 0.05 eV in the final-state part alone), 0.05 eV for C (1%; 10 molecules; 0.03 eV in the final-state part alone), 0.04 eV for Ga (2%; 4 molecules; 0.29 eV in the final-state part alone), 0.04 eV for In (2%; 3 molecules; 0.08 eV in the final-state part alone) and 0.14 eV for Zn (6%; 3 molecules; 0.29 eV in the final-state part alone). In tests on a few insulators and semiconductors, a line moved by 0.03 eV on average and 0.16 at most with the holes twice as far apart, at the same coverage (21 holes, in PBEsol); by 0.03 eV on average and 0.10 at most with a thicker slab (9 holes, in PBEsol); by 0.01 eV on average and 0.08 at most with a finer k-mesh (15 holes, in PBEsol); by 0.03 eV on average and 0.13 at most with a cutoff of 600 eV and exact projectors (9 holes, in r²SCAN). Between our thin slabs of one compound, the distance of the substrate's own lines from each other varies by up to about 0.4 eV (0.7 in SrTiO₃). No shift of a surface species from a free molecule was checked against measurements, and such a one also has the error of the face's vacuum level. The lines are for this coverage, and include the field of the species in the other cells. In three PBEsol tests outside metals, a quarter of the coverage moved a line by 0.14 to 0.37 eV, or 14 to 27% of the species' change to the vacuum level. A line also depends on its structure: bonds 0.02 Å shorter moved one molecule's Hf 4f by 0.22 eV.", "substrate": {"about": "Its own lines are of a hole on one atom near the clean slab's middle, which is only 5 Å under its outermost atoms, moved by their initial-state shifts to the mean of that element's atoms there.", "binding_energy_eV": {"In 3d5/2": {"r²SCAN": 448.97, "HSE06": 449.05, "PBEsol": 448.82}, "Ga 2p3/2": {"r²SCAN": 1121.72, "HSE06": 1121.84, "PBEsol": 1121.49}, "Zn 2p3/2": {"r²SCAN": 1025.85, "HSE06": 1025.97, "PBEsol": 1025.75}, "O 1s": {"r²SCAN": 534.55, "HSE06": 534.54, "PBEsol": 534.64}}, "standard_deviation_of_those_atoms'_levels_in_r²SCAN_eV": {"In": 0.35, "Ga": 0.36, "Zn": 0.21, "O": 0.43}, "electronic_permittivity_in_the_slab's_middle_in_r²SCAN": 4.0, "change_of_the_vacuum_level_from_the_clean_face's_in_r²SCAN_eV": -0.47}, "lines": [{"line": "Zr 3d5/2", "atom": "Zr1", "which_is": "Zr in C4H13N2OZr, bonded to O and 2 N, and to 2 O of the surface", "atoms_like_it_with_itself": 1, "bond_lengths_ang": {"O": [2.06], "N": [2.07, 2.3], "surface O": [1.93, 2.16]}, "height_over_the_clean_face's_outermost_heavy_atom_ang": 0.1, "binding_energy_eV": {"r²SCAN": 185.91, "HSE06": 185.96, "PBEsol": 185.55}, "shifts": [{"from": "free Zr(NMe2)4's Zr bonded to 4 N", "eV": {"r²SCAN": 0.69, "HSE06": 0.74, "PBEsol": 0.62}, "initial-state_part_in_r²SCAN_eV": 1.24, "final-state_part_in_r²SCAN_eV": -0.55}], "in_r²SCAN": {"bader_charge_without_and_with_the_hole_e": [2.52, 2.5], "species'_gain_of_bader_electrons_with_the_hole": 0.4, "correction_for_the_hole's_images_already_included_eV": 3.05}}, {"line": "N 1s", "atom": "N2", "which_is": "N in C4H13N2OZr, bonded to 2 C and Zr, and to Ga of the surface", "atoms_like_it_with_itself": 1, "bond_lengths_ang": {"C": [1.46, 1.47], "Zr": [2.3], "surface Ga": [1.98]}, "height_over_the_clean_face's_outermost_heavy_atom_ang": 0.8, "binding_energy_eV": {"r²SCAN": 403.51, "HSE06": 403.66, "PBEsol": 403.63}, "shifts": [{"from": "free Zr(NMe2)4's N bonded to 2 C and Zr", "eV": {"r²SCAN": 0.67, "HSE06": 0.79, "PBEsol": 0.61}, "initial-state_part_in_r²SCAN_eV": 1.47, "final-state_part_in_r²SCAN_eV": -0.8}], "in_r²SCAN": {"bader_charge_without_and_with_the_hole_e": [-1.28, -1.21], "species'_gain_of_bader_electrons_with_the_hole": 0.25, "correction_for_the_hole's_images_already_included_eV": 3.05}}, {"line": "O 1s", "atom": "O3", "which_is": "O in C4H13N2OZr, bonded to H and Zr", "atoms_like_it_with_itself": 1, "bond_lengths_ang": {"H": [0.96], "Zr": [2.06]}, "hydrogen_bonds": ["accepted from O, 1.62 Å from the H"], "height_over_the_clean_face's_outermost_heavy_atom_ang": -0.5, "binding_energy_eV": {"r²SCAN": 536.02, "HSE06": 536.03, "PBEsol": 535.99}, "shifts": [{"from": "the substrate's own line", "eV": {"r²SCAN": 1.47, "HSE06": 1.5, "PBEsol": 1.34}, "initial-state_part_in_r²SCAN_eV": 0.22, "final-state_part_in_r²SCAN_eV": 1.25}, {"from": "free H2O's O bonded to 2 H", "eV": {"r²SCAN": -3.88, "HSE06": -3.87, "PBEsol": -3.91}, "initial-state_part_in_r²SCAN_eV": -0.62, "final-state_part_in_r²SCAN_eV": -3.26}], "in_r²SCAN": {"bader_charge_without_and_with_the_hole_e": [-1.32, null], "species'_gain_of_bader_electrons_with_the_hole": 0.18, "correction_for_the_hole's_images_already_included_eV": 2.92}}, {"line": "C 1s", "atom": "C4", "which_is": "C in C4H13N2OZr, bonded to 3 H and N", "atoms_like_it_with_itself": 4, "bond_lengths_ang": {"H": [1.09, 1.1, 1.1], "N": [1.45]}, "height_over_the_clean_face's_outermost_heavy_atom_ang": 2.8, "binding_energy_eV": {"r²SCAN": 290.58, "HSE06": 290.64, "PBEsol": 290.51}, "shifts": [{"from": "free Zr(NMe2)4's C bonded to 3 H and N (the mean of 8 such atoms, at 290.89 eV in r²SCAN, which lie from 290.81 to 290.98)", "eV": {"r²SCAN": -0.31, "HSE06": -0.28, "PBEsol": -0.35}, "initial-state_part_in_r²SCAN_eV": 0.41, "final-state_part_in_r²SCAN_eV": -0.72}], "in_r²SCAN": {"bader_charge_without_and_with_the_hole_e": [0.43, -0.76], "species'_gain_of_bader_electrons_with_the_hole": 0.16, "range_of_the_like_atoms'_initial-state_shifts_from_this_one_eV": [-0.1, 0.46], "correction_for_the_hole's_images_already_included_eV": 3.31}}, {"line": "N 1s", "atom": "N5", "which_is": "N in C4H13N2OZr, bonded to 2 C and Zr", "atoms_like_it_with_itself": 1, "bond_lengths_ang": {"C": [1.45, 1.45], "Zr": [2.07]}, "height_over_the_clean_face's_outermost_heavy_atom_ang": 2.0, "binding_energy_eV": {"r²SCAN": 402.55, "HSE06": 402.62, "PBEsol": 402.7}, "shifts": [{"from": "free Zr(NMe2)4's N bonded to 2 C and Zr", "eV": {"r²SCAN": -0.29, "HSE06": -0.26, "PBEsol": -0.32}, "initial-state_part_in_r²SCAN_eV": 0.46, "final-state_part_in_r²SCAN_eV": -0.75}], "in_r²SCAN": {"bader_charge_without_and_with_the_hole_e": [-1.31, -1.22], "species'_gain_of_bader_electrons_with_the_hole": 0.2, "correction_for_the_hole's_images_already_included_eV": 3.2}}, {"line": "O 1s", "atom": "O6", "which_is": "surface O bonded to H and Ga, and to Zr of the species", "atoms_like_it_with_itself": 1, "bond_lengths_ang": {"H": [0.97], "Ga": [2.01], "species Zr": [2.16]}, "hydrogen_bonds": ["donated to O, 2.11 Å from the H"], "height_over_the_clean_face's_outermost_heavy_atom_ang": -1.4, "binding_energy_eV": {"r²SCAN": 535.94, "HSE06": 535.97, "PBEsol": 535.88}, "shifts": [{"from": "the substrate's own line", "eV": {"r²SCAN": 1.39, "HSE06": 1.43, "PBEsol": 1.23}, "initial-state_part_in_r²SCAN_eV": 0.37, "final-state_part_in_r²SCAN_eV": 1.02}], "in_r²SCAN": {"bader_charge_without_and_with_the_hole_e": [-1.36, -0.87], "correction_for_the_hole's_images_already_included_eV": 2.84}}, {"line": "Ga 2p3/2", "atom": "Ga7", "which_is": "surface Ga bonded to 4 O, and to N of the species", "atoms_like_it_with_itself": 1, "bond_lengths_ang": {"O": [1.87, 1.87, 1.98, 2.01], "species N": [1.98]}, "height_over_the_clean_face's_outermost_heavy_atom_ang": -1.0, "binding_energy_eV": {"r²SCAN": 1121.78, "HSE06": 1121.93, "PBEsol": 1121.57}, "shifts": [{"from": "the substrate's own line", "eV": {"r²SCAN": 0.06, "HSE06": 0.09, "PBEsol": 0.08}, "initial-state_part_in_r²SCAN_eV": -0.15, "final-state_part_in_r²SCAN_eV": 0.21}], "in_r²SCAN": {"bader_charge_without_and_with_the_hole_e": [1.88, 2.25], "correction_for_the_hole's_images_already_included_eV": 2.86}}, {"line": "O 1s", "atom": "O8", "which_is": "surface O bonded to Ga, and to Zr of the species", "atoms_like_it_with_itself": 1, "bond_lengths_ang": {"Ga": [1.84], "species Zr": [1.93]}, "height_over_the_clean_face's_outermost_heavy_atom_ang": -0.5, "binding_energy_eV": {"r²SCAN": 535.03, "HSE06": 535.04, "PBEsol": 535.11}, "shifts": [{"from": "the substrate's own line", "eV": {"r²SCAN": 0.48, "HSE06": 0.5, "PBEsol": 0.46}, "initial-state_part_in_r²SCAN_eV": 0.15, "final-state_part_in_r²SCAN_eV": 0.33}], "in_r²SCAN": {"bader_charge_without_and_with_the_hole_e": [-1.25, -0.76], "correction_for_the_hole's_images_already_included_eV": 2.91}}], "agreement_of_the_functionals": {"shifts_whose_sign_they_agree_on": 8, "shifts_whose_sign_they_disagree_on": 0, "other_shifts_within_0.1_eV_of_zero_in_one_or_more": 1, "their_mean_span": "0.10 eV, or 10% of the shifts' mean size"}, "clean_face's_top_atoms'_binding_energies_in_r²SCAN_eV": ["O bonded to H, Ga and In, 2.7 Å deep: 535.99", "O bonded to H, Ga and In, 0.3 Å deep: 537.20", "Ga bonded to 4 O, 2.0 Å deep: 1121.90", "Ga bonded to 4 O, 2.5 Å deep: 1122.23", "O bonded to H and Ga, 0.0 Å deep: 536.09", "O bonded to H and Ga, 0.4 Å deep: 536.46", "O bonded to H and 2 Zn, 1.8 Å deep: 536.45", "O bonded to H, In and Zn, 0.5 Å deep: 535.83", "Ga bonded to 5 O, 1.8 Å deep: 1122.26"], "structure": {"about": "In Å, with z along the outward normal. The atoms with lines are numbered, and the rest of the species and the slab's nearest atoms follow.", "cell_ang": [[10.829, 0.0, 0.0], [0.318, 10.751, 0.0], [0.0, 0.0, 26.0]], "atoms": ["Zr1 0.00 0.00 0.00", "N2 2.11 -0.59 0.70", "O3 -1.64 -1.11 -0.58", "C4 -1.25 -0.83 2.74", "N5 -0.68 0.24 1.94", "O6 1.03 -1.13 -1.53", "Ga7 2.93 -0.60 -1.10", "O8 0.33 1.81 -0.60", "C 2.12 -1.95 1.26", "C 2.72 0.34 1.65", "H 3.15 -2.29 1.46", "H 1.56 -1.98 2.20", "H 1.67 -2.65 0.55", "H 2.21 0.28 2.62", "H 2.61 1.37 1.28", "H 3.79 0.14 1.78", "C -0.57 1.47 2.70", "H -1.33 -1.75 2.16", "H -0.64 -1.04 3.63", "H -2.26 -0.57 3.09", "H -0.16 2.27 2.07", "H -1.55 1.79 3.06", "H 0.08 1.35 3.58", "H -2.52 -0.91 -0.25", "H 0.84 -1.23 -2.47", "H -1.76 -2.68 -0.98", "Ga 1.46 2.20 -2.00", "O 2.88 1.03 -2.01", "O 3.67 -2.06 -2.00", "O 4.83 -0.27 -0.68", "H 3.91 3.10 0.48", "H -2.04 2.07 -1.06", "O 6.36 -2.63 -0.42", "O -1.78 -3.62 -1.33", "H 7.22 0.34 -2.33", "Zn 4.78 1.48 -1.35", "O 0.51 1.56 -3.46", "Ga 5.57 -1.57 -1.86", "H 5.83 -2.64 0.39", "O 1.71 -1.19 -4.39", "O 4.53 3.15 -0.25", "O 6.68 -0.32 -2.80", "O 1.13 -4.01 -2.64", "O -2.55 1.85 -1.85", "O 2.14 3.83 -2.43", "Ga 2.92 -3.58 -2.64", "Zn -1.40 1.71 -3.46", "Ga -0.73 -3.66 -2.85"]}, "run_times": ["the ground state of a slab in VASP, in PBEsol and then r²SCAN and then HSE06, with its answer to a field (125 atoms): 2,044 s on 16 vCPUs (Intel Xeon).", "a core hole of a slab in VASP, in PBEsol and then r²SCAN and then HSE06, 8 runs (125 atoms): 1,267 to 1,568 s each on 16 vCPUs (AMD EPYC, Intel Xeon)."]}